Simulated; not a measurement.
{"formula": "Na2CrU2Se6", "space_group": "C2/m", "property": "magnetic ground state among collinear orders", "method": {"name": "r²SCAN+rVV10", "program": "dft", "known_error": "On compounds of Ce, Yb and the actinides in our tests, it told rightly whether a magnet has a net moment or is an antiferromagnet in 29 of 41, and gave moments to 30 of 43 that have no magnetic order. Its competing phases and elements may have used any of our builds. Put on one zero, their energies agreed within 0.13 meV per atom in nine of ten, but about one magnetic run in fifty ended in another state."}, "notes": ["The moments are spins alone, and a site's is that within a sphere whose radius is about 0.4 of its atom's shortest bond.", "A label such as Se1 counts that element's sites, in the structure's order.", "The values with spin–orbit coupling rest on a further run, with no atom moved and the spins started along c. All the others leave it out. A small change in an actinide's spin doesn't show that the coupling matters little.", "The polarisation is averaged over about 0.1 eV.", "A partly filled 5f shell has several states in r²SCAN, and a calculation can end in one that is up to 0.1 eV per atom above the lowest, with another gap and another ranking of the magnetic orders.", "The moments on uranium are the spins alone, without the orbital moment, which opposes the spin and is usually as large or larger. The real moments on uranium, and their order, may be quite different, or they may vanish.", "Without a U, r²SCAN+rVV10 can turn an insulating sulfide or selenide with moments into a metal, as r²SCAN did GaV₄S₈ in our tests, though most such metals had no gap in HSE06 either.", "r²SCAN+rVV10 can give a metal moments that are too large, or that the real one lacks, and can choose the wrong order."], "caution": "Some of these results are doubtful; see the notes after them.", "values": {"magnetic_order": "ferromagnetic", "kind_of_order_is_decided_in_this_method": false, "net_moment_μB_per_formula_unit": 8.0, "magnetisation_T": 0.32, "site_moments_μB": {"Cr": 3.38, "U": 2.16, "Se1": -0.09, "Se2": -0.09}, "spin_polarisation_at_fermi_level_percent": 100, "whole_band_gap_of_the_insulating_spin_eV": 2.75, "with_spin_orbit": {"sizes_of_spin_moments_μB": {"Cr": 3.36, "U": 2.02}, "net_spin_moment_μB_per_formula_unit": 7.77}, "without_it_on_the_same_k_points": {"sizes_of_spin_moments_μB": {"Cr": 3.38, "U": 2.16}, "net_spin_moment_μB_per_formula_unit": 8.0}, "list_of_orders": [{"order": "spins opposed in none of the Cr–U pairs at 3.99 Å, none of the U–U pairs at 4.02 Å and half of the Cr–Cr pairs at 7.26 Å", "energy_meV_per_magnetic_atom": -2.5}, {"order": "parallel spins", "energy_meV_per_magnetic_atom": 0}, {"order": "spins opposed in none of the Cr–U pairs at 3.99 Å, none of the U–U pairs at 4.02 Å and all of the Cr–Cr pairs at 7.26 Å", "energy_meV_per_magnetic_atom": 17.8}, {"order": "Cr opposed to U (spins opposed in all of the Cr–U pairs at 3.99 Å, none of the U–U pairs at 4.02 Å and none of the Cr–Cr pairs at 7.26 Å)", "energy_meV_per_magnetic_atom": 48}]}, "structure": {"cell": {"a": 6.986, "b": 12.021, "c": 7.25, "beta": 108.48}, "sites": [["Na", "4g", 0, 0.1677, 0], ["Cr", "2c", 0, 0, 0.5], ["U", "4h", 0, 0.3313, 0.5], ["Se", "4i", 0.2342, 0, 0.2826], ["Se", "8j", 0.2404, 0.16, 0.7294]], "relaxed_in": "r²SCAN+rVV10", "starting_structure": "a calculated one from the Alexandria database"}, "ground_state": {"method": "r²SCAN+rVV10", "program": "dft", "energy_above_hull_meV_per_atom": 69}, "notes_on_the_results": {"notes": ["By their coarse meshes of k-points, the list's energies can be several meV off.", "The magnetic order is undecided, since the lowest states are too close to rank with confidence. One of them has opposed spins and no net moment, and the values are for another.", "This is the lowest state found from 13 collinear starts. The list's distances and energies, per Cr or U atom, are from rougher runs with fewer k-points, on the structure to which parallel spins first relaxed. With the full k-points, the best other state lies 2.0 meV per Cr or U atom higher. Relaxing the crystal in its magnetic order failed or led to another order, so its structure is not its own minimum. The list leaves out further states, from +32 up.", "Parallel spins gain 5.2 meV per Cr or U atom by a distortion that changes the crystal's symmetry, to which an opposed order led, and the comparison allows for that. Much of that gain may come from another filling of the f orbitals, and not from the atoms' moves.", "A distortion to a lower symmetry shifts atoms by up to 0.02 Å, which is averaged out in the structure that is given.", "It is a half-metal, with its gap in the minority spin. r²SCAN puts the filled 5f levels of uranium too high and the empty ones too low, which can close a gap, and then makes its magnetic order and spin polarisation unreliable.", "Spin–orbit coupling takes the ground state's density of states at the Fermi level from 0.42 to 0.51 per eV per atom."]}}